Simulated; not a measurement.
{"formula": "K2WBr2Cl4", "space_group": "I4/m", "property": "refractive index and optical absorption", "method": {"name": "r²SCAN+U+rVV10 by independent particles, moved to HSE06's gap, without excitons, local fields, phonons or spin–orbit coupling", "program": "dft", "known_error": "We have no test on magnets, and in our tests on 54 other crystals with direct gaps over 1.2 eV, it missed the refractive index measured below the gap by 3% on average."}, "notes": ["In a magnet one shift for all transitions is crude, and those within an ion's own shell, which colour many such crystals, are missing. If p, d or f levels of W form a band edge, spin–orbit coupling mixes them, which can brighten a weak or forbidden transition, though not one that parity forbids, and can shrink the spread between polarisations.", "Spin–orbit coupling, which is left out, may change the gap and this spectrum.", "The onsets share the error of HSE06's gap. In our one test on a magnet of a 4d or 5d metal HSE06's gap was about 2 eV wider than the measured one, and in 44 magnetic insulators of 3d metals it missed by 0.7 eV on average.", "The remaining notes are on the crystal's structure and ground state.", "The magnetic orders were compared without spin–orbit coupling, which is strong on W, and can change which is lowest.", "r²SCAN+U+rVV10 can choose the wrong magnetic order, or give one to a crystal that really has none."], "caution": "The crystal's structure or ground state is in some doubt; see the notes after the results.", "structure": {"cell": {"a": 6.79, "c": 10.77}, "sites": [["K", "4d", 0, 0.5, 0.25], ["W", "2a", 0, 0, 0], ["Br", "4e", 0, 0, 0.2412], ["Cl", "8h", 0.184, 0.298, 0]], "relaxed_in": "r²SCAN+U+rVV10 (U = 3 eV on W)", "starting_structure": "a calculated one, made by putting other elements into a structure from the Materials Project or the Crystallography Open Database and relaxing it with the learned potential PET-OMat"}, "values": {"refractive_index_at_long_wavelengths": 1.94, "electronic_permittivity": 3.78, "refractive_index_at_589_nm": 2.05, "refractive_index_at_589_nm_by_polarisation": {"across c": 2.08, "along c": 2.0}, "birefringence_at_long_wavelengths": 0.026, "birefringence_at_589_nm": 0.083, "abbe_number": null, "onset_of_direct_absorption_at_1_per_μm_eV": 2.58, "onset_above_band_gap_eV": 1.07, "onset_of_direct_absorption_at_10_per_μm_eV": 2.98, "direct_absorption_at_589_nm_per_μm": 0, "efficiency_of_an_ideal_solar_cell_0.5_μm_thick_by_direct_absorption_percent": 6.3}, "ground_state": {"method": "r²SCAN+U+rVV10", "program": "dft", "energy_above_hull_meV_per_atom": 0, "magnetic_order": "antiferromagnetic"}, "notes_on_the_results": {"notes": ["Every transition is moved down by 0.24 eV, which makes the least direct gap 1.51 eV, as in HSE06. That is also its band gap.", "The transition across r²SCAN+U+rVV10's least direct gap is forbidden or nearly so: its Kane energy 2|p|²/m is under 0.01 eV. The first transition at that point whose mean Kane energy is 1 eV or more lies 1.20 eV higher.", "Direct absorption that is under 1 per μm, but can still matter in a thick piece, begins at the least direct gap of 1.51 eV.", "Some polarisation reaches 1 per μm at 2.55 eV, and at 3.49 eV all of them do, a spread of 0.94 eV. By axis, it is first reached at 2.55 eV across c and 3.49 eV along c.", "Up to 9 eV, the mean ε₂, smoothed by 0.1 eV, has 6 peaks, of which the lowest in energy and the most prominent are 1.5 at 3.1 eV, 2.3 at 4.6 eV, 3.4 at 5.7 eV and 3.1 at 7.0 eV.", "The mean index rises by 0.1642 from 656 to 486 nm, for an Abbe number of 6.4, which doesn't count, since the crystal absorbs at or near those wavelengths.", "Sunlight (AM1.5G) offers 28.7 mA/cm² above the band gap of 1.51 eV, of which a film 500 nm thick on a mirror, with no reflection at its front, absorbs 5.9. With only the radiative loss of a perfect absorber with that gap, a film's efficiency would be 6.3%.", "The remaining notes are on the crystal's structure and ground state.", "The gap in r²SCAN+U+rVV10 may be too narrow, but a U on Mo or W can also open a gap in a crystal that is really a metal."]}, "run_times": {"this_property": ["HSE06 single point with band energies, 2 runs (18 atoms, 18 k-points, bands at 4 k-points, spin-polarised): 30 to 32 s each on 16 vCPUs (AMD EPYC).", "PBEsol+U single point, 2 runs (18 atoms, 8 k-points, spin-polarised): 10 to 12 s each on 4 vCPUs.", "PBEsol+U search for the lowest filling of the orbitals (18 atoms, 8 k-points, spin-polarised, light settings): 52 s on 4 vCPUs (Intel Xeon).", "r²SCAN+U+rVV10 single point with independent-particle optics (18 atoms, 100 k-points, 50-point k-mesh for the optics, 173 bands, k·p interpolation between the k-points, spin-polarised): 69 s on 16 vCPUs (AMD EPYC).", "r²SCAN+U+rVV10 single point with independent-particle optics (18 atoms, 100 k-points, 1 k-point for the optics, 43 empty bands, spin-polarised): 26 s on 16 vCPUs (AMD EPYC).", "Together these used 47 vCPU-minutes."]}}